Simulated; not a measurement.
{"compound": "Ga2(C6H14NO)2(Me)4", "formula": "C16H40Ga2N2O2", "g_per_mol": 432.0, "ligands_with_charges_guessed_from_their_bond_lengths": {"C6H14NO": "CNCC(C)(C)C[O-], bound by 1 N and 1 O to 2 metal atoms in the start", "Me": "[CH3-], bound by 1 C in the start"}, "crystal": "This packing is hypothetical. The start is the measured structure of Al2(C6H14NO)2(Me)4 (at 120 K, Willner et al., 2008, doi:10.1039/b811792f; COD 7004765), with its Al replaced by Ga. A real crystal of the compound, if there is one, may pack or join in another way, which would probably make it less volatile. As it's used here, it's in P2_1/c and is made of molecules, with 2 C16H40Ga2N2O2 in a primitive cell.", "method": "Plane-wave PAW DFT in VASP 6.6.1, at 520 eV, without spin–orbit coupling. rev-vdW-DF2 relaxed the crystal, with its cell and in its starting symmetry unless a mode at Γ proved clearly unstable, and the free molecule. r²SCAN-D4, r²SCAN+rVV10 and, in all but the dearest crystals, PBE0-D4 are single points on those structures. The compound is taken to stay this crystal and to evaporate whole: melting, other crystal forms, the loss of a ligand and decomposition weren't calculated, so a value doesn't show that it can be sublimed. Each molecule is in a cube that keeps it over 9 Å from its images, with a dipole correction. The crystal's k-mesh is 2×2×2 for its energies, in a primitive cell of 8.2×11.4×12.1 Å, and repeats over at least 10.5 Å for its relaxation. PBE0's exact exchange is cut off at 7 Å in both phases. No other size of molecule was tried in the vapour. Its vibrations weren't calculated, so it has no vapour pressure, and the crystal's stability is untested.", "known_errors": ["In a check against measurements, rev-vdW-DF2 met our marks for enthalpies and temperatures, but missed our mark for changes between like compounds. They're mostly halides, carbonyls, cyclopentadienyls and β-diketonates, with no amide or alkoxide. Some vibrations, single points and gases' shapes were redone after its first scores.", "On 69 measured crystals the enthalpy's mean error was 13% in rev-vdW-DF2, 13% in r²SCAN-D4, 19% in r²SCAN+rVV10 and 11% in PBE0-D4, with biases of +8%, +3%, +17% and +3%. Part of that is the measurements', as two of one compound differ by 13% on average, in the 39 that have several. In rev-vdW-DF2 the change between 92 like pairs was off by 14 kJ/mol (81% of its mean size), with the right sign in 40 of the 53 changes of 10 kJ/mol or more.", "On 29, the kelvins at which a measured pressure is reached were off by 8%, 12%, 8% and 12%, in that order of methods, and the pressures by a mean 1.0, 1.6, 1.0 and 1.7 powers of ten. For the 16 metal-organics, hypothetical packings included, log10 of the calculated pressure over the measured one averaged +1.2, +1.9, +0.1 and +2.4, and 9 M(acac)3's entropies of sublimation were 12 to 20% too high, which r²SCAN+rVV10's high enthalpies offset.", "Hypothetical packings were off by 24% in 25 enthalpies and 15% in 6 temperatures, in rev-vdW-DF2. The worst temperature, ZrBr4's, was off by -44%.", "A second DFT program, our DFT code, repeated 44 early crystals' static energies on the same structures. It differed by a mean 1.5% in r²SCAN+rVV10, but was always lower in rev-vdW-DF2: by 4 to 7% for compounds with carbon, and by up to 18% for halides.", "In small crystals, 680 eV (six tested) or finer grids (five) moved the static energies by 0.6% at most. Another 3 Å on the least vacuum and the mesh's least repeat (eleven) moved them by up to 0.3%, or 2% in SbI3. A larger cell for the vibrations moved six crystals' entropies by up to 1.6%, and their lowest optical modes by up to 7%, but in 39 whose first cell had forces of over 0.04 eV/Å it moved the entropy by up to 6%, and in 17 of those a low mode by 10 to 58%. ", "For a random 30 early molecules of over 35 atoms, a longer search of the gas's shapes, from another seed, gained at most 0.6 kJ/mol (0.3% of the static energy). "], "spin": {"net_unpaired_electrons": "0", "about": "No other spin of the crystal's own molecule was calculated. The monomer's spin was chosen separately."}, "sublimation": [{"change": "Ga2(C6H14NO)2(Me)4, crystal → Ga2(C6H14NO)2(Me)4, gas", "static_energy_kJ_per_mol": {"rev-vdW-DF2": 135.8, "r²SCAN-D4": 127.3, "r²SCAN+rVV10": 143.1, "PBE0-D4": 120.4, "range": "22.7 kJ/mol, 17% of their mean size"}, "enthalpy_at_298_K_kJ_per_mol_guessed_as_2RT_less": {"rev-vdW-DF2": 130.8, "r²SCAN-D4": 122.4, "r²SCAN+rVV10": 138.2, "PBE0-D4": 115.4, "range": "22.8 kJ/mol, 18% of their mean size"}}, {"change": "1/2 Ga2(C6H14NO)2(Me)4, crystal → GaC8H20NO (the monomer), gas", "static_energy_kJ_per_mol": {"rev-vdW-DF2": 104.6, "r²SCAN-D4": 105.1, "r²SCAN+rVV10": 114.6, "PBE0-D4": 100.5, "range": "14.1 kJ/mol, 13% of their mean size"}, "enthalpy_at_298_K_kJ_per_mol_guessed_as_2RT_less": {"rev-vdW-DF2": 99.7, "r²SCAN-D4": 100.2, "r²SCAN+rVV10": 109.7, "PBE0-D4": 95.5, "range": "14.2 kJ/mol, 14% of their mean size"}}], "parts_of_the_first_static_energy_kJ_per_mol": {"parting_the_rigid_molecules_in_rev-vdW-DF2": 142.7, "their_relaxing_in_the_gas_in_rev-vdW-DF2": -6.9, "the_D4_term_of_r²SCAN-D4": 80.9, "the_D4_term_of_PBE0-D4": 126.5}, "in_rev-vdW-DF2": {"mean_bonds_Å": {"relaxed_crystal": {"Ga–O": 2.066, "Ga–C": 1.989, "Ga–N": 2.331}, "gas": {"Ga–O": 2.045, "Ga–C": 1.984, "Ga–N": 2.424}}, "crystal": {"density_g_per_cm3": 1.349, "short_contacts_between_molecules_Å": {"C···H": 2.5, "H···H": 2.21, "N···C": 3.41, "Ga···C": 4.35}, "space_group": "P2_1/c", "hall_symbol": "-P 2ybc", "cell_Å_and_degrees": [8.202, 12.124, 11.49, 90.0, 111.458, 90.0], "fractional_sites": "Ga 0.9512 0.9601 0.6180; O 0.1522 0.9625 0.5673; N 0.1382 0.8771 0.8012; C 0.4149 0.7968 0.7088; C 0.5994 0.9557 0.8242; C 0.3222 0.9940 0.6478; C 0.4115 0.9144 0.7571; C 0.0613 0.8751 0.8983; C 0.3198 0.9177 0.8519; C 0.8084 0.8230 0.5679; C 0.9153 0.0986 0.6976; H 0.2823 0.7674 0.6527; H 0.4748 0.7389 0.7870; H 0.4927 0.7942 0.6481; H 0.6718 0.9552 0.7602; H 0.6700 0.9028 0.9051; H 0.6008 0.0410 0.8583; H 0.3215 0.0777 0.6876; H 0.4069 0.9990 0.5914; H 0.1365 0.8218 0.9781; H 0.9259 0.8446 0.8585; H 0.0594 0.9595 0.9331; H 0.3979 0.8693 0.9363; H 0.3161 0.0038 0.8828; H 0.6679 0.8415 0.5218; H 0.8240 0.7679 0.6474; H 0.8501 0.7773 0.5005; H 0.7828 0.1298 0.6433; H 0.0116 0.1585 0.6894; H 0.9305 0.0919 0.7965; H 0.1389 0.7973 0.7711"}, "gas": {"Ga2(C6H14NO)2(Me)4": {"search": "The learned potential OrbMol-v2 relaxed 24 shaken starts, with any groups turned, and no other isomer tried. DFT relaxed the shape that it has in the crystal's start, and the potential's lowest. They ended within 0.3 kJ/mol.", "ligand_atoms_at_bonding_distance": "Ga has 2 C and 1 N and 2 O (×2)", "dipole_D": 0.0, "structure_Å": "Ga -0.956 0.833 0.968; Ga 0.956 -0.833 -0.968; O 0.924 0.755 0.471; O -0.924 -0.755 -0.471; N -0.198 2.526 2.529; N 0.198 -2.526 -2.529; C 2.695 1.733 2.576; C 3.135 3.743 1.136; C -2.695 -1.733 -2.576; C -3.135 -3.743 -1.136; C 1.733 1.894 0.251; C -1.733 -1.894 -0.251; C 2.099 2.680 1.528; C -2.099 -2.680 -1.528; C -1.333 3.263 3.091; C 1.333 -3.263 -3.091; C 0.874 3.422 2.081; C -0.874 -3.422 -2.081; C -1.348 -0.320 2.541; C -2.022 2.125 -0.088; C 1.348 0.320 -2.541; C 2.022 -2.125 0.088; H 2.022 0.888 2.788; H 2.915 2.267 3.516; H 3.639 1.301 2.205; H 4.045 3.269 0.735; H 3.426 4.352 2.006; H 2.738 4.422 0.363; H -2.022 -0.888 -2.788; H -2.915 -2.267 -3.516; H -3.639 -1.301 -2.205; H -4.045 -3.269 -0.735; H -3.426 -4.352 -2.006; H -2.738 -4.422 -0.363; H 1.257 2.597 -0.468; H 2.682 1.557 -0.212; H -1.257 -2.597 0.468; H -2.682 -1.557 0.212; H -1.040 3.917 3.935; H -2.100 2.555 3.437; H -1.776 3.892 2.305; H 1.040 -3.917 -3.935; H 2.100 -2.555 -3.437; H 1.776 -3.892 -2.305; H 1.194 4.096 2.907; H 0.453 4.067 1.288; H -1.194 -4.096 -2.907; H -0.453 -4.067 -1.288; H -2.274 -0.899 2.413; H -1.449 0.247 3.480; H -0.521 -1.038 2.665; H -2.404 1.625 -0.990; H -1.403 2.978 -0.410; H -2.879 2.523 0.476; H 2.274 0.899 -2.413; H 1.449 -0.247 -3.480; H 0.521 1.038 -2.665; H 2.404 -1.625 0.990; H 1.403 -2.978 0.410; H 2.879 -2.523 -0.476; H 0.176 1.893 3.243; H -0.176 -1.893 -3.243"}, "GaC8H20NO (the monomer)": {"search": "The learned potential OrbMol-v2 relaxed 32 shaken starts, with its groups turned and its ligands swung about the metal. DFT relaxed the shape that it has in the crystal's start, and the potential's lowest. They ended within 0.3 kJ/mol.", "net_unpaired_electrons": 0, "ligand_atoms_at_bonding_distance": "Ga has 2 C and 1 N and 1 O", "dipole_D": 4.53, "structure_Å": "Ga 0.929 -0.574 -0.657; O 0.872 -0.529 1.205; N -1.150 0.001 -0.775; C -1.912 -0.254 2.131; C -1.474 2.211 2.337; C 0.416 0.659 1.798; C -1.099 0.928 1.588; C -1.617 0.227 -2.155; C -1.417 1.169 0.102; C 0.926 -2.441 -1.292; C 1.856 0.955 -1.510; H -1.802 -0.316 3.225; H -1.549 -1.211 1.724; H -2.987 -0.143 1.907; H -1.250 2.109 3.410; H -2.549 2.435 2.238; H -0.909 3.077 1.955; H 0.971 1.555 1.433; H 0.594 0.601 2.892; H -2.688 0.492 -2.186; H -1.448 -0.679 -2.752; H -1.038 1.051 -2.596; H -2.481 1.467 -0.003; H -0.803 2.004 -0.280; H 1.911 -2.900 -1.122; H 0.709 -2.516 -2.369; H 0.184 -3.040 -0.741; H 2.943 0.838 -1.384; H 1.577 1.923 -1.067; H 1.654 1.000 -2.591; H -1.641 -0.811 -0.385"}}}, "run_times": ["r²SCAN single point on a molecule, to choose its spin, in VASP, 2 runs (31 to 62 atoms): 47 to 80 s each on 16 vCPUs (AMD EPYC, Intel Xeon).", "rev-vdW-DF2 relaxation of a crystal and its cell in VASP (124 atoms): 832 s on 16 vCPUs (AMD EPYC).", "single points on a crystal, up to r²SCAN+rVV10, in VASP (124 atoms): 487 s on 16 vCPUs (AMD EPYC).", "single points on a crystal, up to PBE0, in VASP (124 atoms): 3,885 s on 16 vCPUs (AMD EPYC).", "rev-vdW-DF2 single point on a molecule in its crystal's shape, in VASP (62 atoms): 134 s on 16 vCPUs (AMD EPYC).", "a search of a molecule's shapes, with the learned potential OrbMol-v2, 3 runs (31 to 62 atoms): 52 to 138 s each on 8 vCPUs (AMD EPYC, Intel Xeon).", "rev-vdW-DF2 relaxation of a molecule in VASP, 4 runs (31 to 62 atoms): 263 to 1,265 s each on 16 vCPUs (AMD EPYC).", "single points on a molecule, up to r²SCAN+rVV10, in VASP, 2 runs (31 to 62 atoms): 238 to 571 s each on 16 vCPUs (AMD EPYC).", "single points on a molecule, up to PBE0, in VASP, 2 runs (31 to 62 atoms): 126 to 487 s each on 16 vCPUs (AMD EPYC)."]}